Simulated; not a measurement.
{"formula": "Ca3GeSe4", "space_group": "Pmm2", "property": "Pockels effect", "method": {"name": "r²SCAN perturbation theory for χ⁽²⁾, the Raman tensors and the Born charges, and r²SCAN+rVV10 finite displacements for the vibrations at Γ, in a clamped cell at 0 K and at low optical frequency", "program": "The DFT code, with our own scripts for combining those by Veithen, Gonze and Ghosez's formula", "known_error": "In our tests on three crystals whose gaps in r²SCAN are under 1.5 eV, CdSe's r was 0.9 times the measured one, GaAs's 1.4 times, and CuCl's had the wrong sign."}, "notes": ["r is in Voigt's notation, with x, y and z along a, b and c. Symmetry gives the entries that aren't listed, and all change sign in the inverted crystal.", "Each largest value is over all polarisations of the light and directions of the field. The field's sense, which isn't given, is the one that makes r positive, and its parts' signs follow that.", "A field E changes the refractive index n by −n³rE/2.", "A direction in square brackets is a lattice vector's.", "The remaining notes are on the crystal's structure and ground state.", "The gap in r²SCAN+rVV10 is typically 20 to 30% too narrow, by our tests."], "structure": {"cell": {"a": 4.109, "b": 11.747, "c": 4.18}, "sites": [["Ca", "1a", 0, 0, 0], ["Ca", "2h", 0.5, 0.2519, 0.4945], ["Ge", "1b", 0, 0.5, 0.0365], ["Se", "1c", 0.5, 0, 0.4998], ["Se", "1d", 0.5, 0.5, 0.4382], ["Se", "2g", 0, 0.2538, 0.9961]], "relaxed_in": "r²SCAN+rVV10", "starting_structure": "a calculated one from the Open Quantum Materials Database"}, "values": {"largest_r_pm_per_V": 106, "largest_n3r_pm_per_V": 2525, "largest_n3r_over_the_permittivity_along_the_field_pm_per_V": 64.8, "of_the_largest_r": {"light_polarised": "along [101]", "field": "at θ = 84° from z and φ = 0° from x", "electrons_part_pm_per_V": 12.9, "ions_part_pm_per_V": 92.6, "clamped_permittivity_along_the_field": 52.6, "vibrations_that_give_most": [{"frequency_cm-1": 62, "part_pm_per_V": 84.2, "kinetic_energy": "74% on Ge and 25% on Se"}]}, "of_the_largest_n3r_over_the_permittivity": {"light_polarised": "at θ = 49° from z and φ = 0° from x", "field": "at θ = 27° from z and φ = 0° from x", "refractive_index": 2.893, "r_pm_per_V": 57.8, "electrons_part_pm_per_V": 12.3, "ions_part_pm_per_V": 45.5, "clamped_permittivity_along_the_field": 21.6, "vibrations_that_give_most": [{"frequency_cm-1": 62, "part_pm_per_V": 38.4, "kinetic_energy": "74% on Ge and 25% on Se"}]}, "r_pm_per_V": {"r51": 105, "r33": 12.3, "r13": 11.2, "r42": 3.51, "r23": 0.87}, "electrons_parts_pm_per_V": {"r51": 12.2, "r33": 4.19, "r13": 10.1, "r42": 0.6, "r23": 0.67}, "ions_parts_pm_per_V": {"r51": 92.7, "r33": 8.15, "r13": 1.06, "r42": 2.91, "r23": 0.2}, "refractive_indices_for_light_polarised": {"along a": 3.014, "along b": 2.588, "along c": 2.75}}, "ground_state": {"method": "r²SCAN+rVV10", "program": "dft", "energy_above_hull_meV_per_atom": 36, "magnetic_order": "none"}, "notes_on_the_results": {"notes": ["The electrons' response keeps r²SCAN's own gap, which is about 1.3 eV on its k-mesh, though a mesh can miss the band edges. The cell is clamped, as above its acoustic resonances, so the part that a piezoelectric strain adds is left out.", "The product n³r is largest for about the same light and field as r.", "The remaining notes are on the crystal's structure and ground state.", "The crystal's relaxation began in space group Pm with 8 atoms in the primitive cell, and ended within 0.03 Å of the higher symmetry of space group Pmm2."]}, "run_times": {"this_property": ["r²SCAN DFPT Raman tensors and χ⁽²⁾ with their ground state (8 atoms, 72 k-points, 1,800-point k-mesh for the density and further k-points of its own for the field's response): 10 min on 16 vCPUs (AMD EPYC).", "r²SCAN+rVV10 finite-difference Γ-point phonons with their ground state (8 atoms, 120 k-points): 1.9 min on 16 vCPUs (Intel Xeon).", "r²SCAN DFPT permittivity and Born charges with their ground state (8 atoms, 120 k-points, 200-point k-mesh for the density and further k-points of its own for the field's response): 50 s on 16 vCPUs (AMD EPYC).", "Together these used 3.4 vCPU-hours."]}}